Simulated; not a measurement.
{"formula": "LaZn3Ga3", "space_group": "P2_1/m", "property": "relaxed structure and formation energy", "method": {"name": "r²SCAN", "program": "dft", "known_error": "On alloys and other crystals with few anions or none in our tests, it missed measured formation enthalpies by 0.05 eV per atom and volumes by 1.5% on average. Its competing phases and elements may have used any of our builds. Put on one zero, their energies agreed within 0.13 meV per atom in nine of ten, but about one magnetic run in fifty ended in another state."}, "notes": ["A learned potential took the relaxation's first steps, and DFT finished it. No distortion of lower symmetry was looked for, except any that an order of spins or orbitals brings, so the crystal may be unstable against one.", "The hull is built from a list of measured and predicted phases of these elements, in the same method. Most of those were relaxed by a learned potential and then loosely by DFT, which in a few left the potential's cell as it was.", "The states at the Fermi level are averaged over about 0.1 eV.", "A label such as Zn1 counts that element's sites, in the structure's order.", "The formation energy is relative to double hcp La, hcp Zn and α-Ga.", "Our list of phases has no other structure of this formula, so none was compared."], "values": {"formation_energy_eV_per_atom": -0.369, "energy_above_hull_meV_per_atom": 65, "cohesive_energy_eV_per_atom": 2.78, "band_gap_eV": 0.0, "states_at_fermi_level_per_eV_per_atom": 0.27, "unenhanced_sommerfeld_coefficient_mJ_per_K2_per_mol_of_atoms": 0.64, "density_g_per_cm3": 6.9, "volume_Å3_per_atom": 18.71, "magnetic_order": "none", "dimensions_of_bonding": 3, "is_polar": false, "nearest_neighbours_Å": {"Zn–Ga": 2.52, "Ga–Ga": 2.55, "Zn–Zn": 2.6, "La–Ga": 3.14}, "neighbours": {"La": "9 Ga at 3.14 to 3.44 Å and 6 Zn at 3.31 to 3.65 Å", "Zn1": "3 Ga (1 at 2.56 and 2 at 2.58 Å), 4 Zn (2 at 2.72, 1 at 2.74 and 1 at 2.81 Å) and 3 La (2 at 3.31 and 1 at 3.65 Å) [1 more Ga at 3.21 Å]", "Zn2": "5 Ga (1 at 2.52, 3 at 2.56 and 1 at 2.77 Å), 3 Zn (2 at 2.60 and 1 at 2.81 Å) and 2 La at 3.47 Å", "Zn3": "5 Zn (2 at 2.60, 2 at 2.72 and 1 at 2.74 Å), 4 Ga (1 at 2.61, 1 at 2.74 and 2 at 2.85 Å) and 1 La at 3.32 Å", "Ga1": "3 Ga (2 at 2.55 and 1 at 2.69 Å), 2 Zn at 2.56 and 2.77 Å and 3 La (2 at 3.25 and 1 at 3.44 Å) [2 more Ga at 3.37 Å]", "Ga2": "4 Zn (3 at 2.56 and 1 at 2.74 Å), 3 Ga (1 at 2.69 and 2 at 3.01 Å) and 3 La (2 at 3.24 and 1 at 3.44 Å) [2 more Ga at 3.37 Å]", "Ga3": "6 Zn at 2.52 to 2.85 Å and 3 La (1 at 3.14 and 2 at 3.22 Å) [1 more Zn at 3.21 Å]"}, "lowest_mixture_of_other_formulas": [{"formula": "LaZnGa3", "space_group": "I4mm", "share_of_atoms": 0.455, "formation_energy_eV_per_atom": -0.589, "structure_is_from": "Alexandria"}, {"formula": "LaZn13", "space_group": "Fm-3c", "share_of_atoms": 0.364, "formation_energy_eV_per_atom": -0.249, "structure_is_from": "the Materials Project"}, {"formula": "LaGa6", "space_group": "C2/m", "share_of_atoms": 0.182, "formation_energy_eV_per_atom": -0.419, "structure_is_from": "our own calculations"}], "energy_above_that_mixture_meV_per_atom": 65}, "structure": {"cell": {"a": 7.179, "b": 4.309, "c": 9.156, "beta": 112.34}, "sites": [["La", "2e", 0.137, 0.25, 0.2397], ["Zn", "2e", 0.2422, 0.25, 0.8794], ["Zn", "2e", 0.4562, 0.25, 0.6781], ["Zn", "2e", 0.5566, 0.25, 0.1677], ["Ga", "2e", 0.0412, 0.25, 0.5809], ["Ga", "2e", 0.6379, 0.25, 0.4852], ["Ga", "2e", 0.7174, 0.25, 0.9555]], "relaxed_in": "r²SCAN", "before_relaxation": {"source": "a calculated one from the Alexandria database", "space_group": "P2_1/m", "cell": {"a": 7.082, "b": 4.433, "c": 9.196, "beta": 111.81}, "sites": [["La", "2e", 0.1453, 0.25, 0.2461], ["Zn", "2e", 0.2269, 0.25, 0.8882], ["Zn", "2e", 0.4592, 0.25, 0.6801], ["Zn", "2e", 0.5641, 0.25, 0.1648], ["Ga", "2e", 0.0503, 0.25, 0.5839], ["Ga", "2e", 0.6434, 0.25, 0.4816], ["Ga", "2e", 0.7327, 0.25, 0.9537]]}}, "notes_on_the_results": {"notes": ["No lower state came from starting with parallel spins.", "Its electrons could fill whole bands, but these overlap the next by at least 1.14 eV."]}, "run_times": {"relaxation_and_ground_state": ["The learned potential PET-MAD, first guess at the structure, which DFT may not use (14 atoms): 13 s on 4 vCPUs (AMD EPYC).", "r²SCAN single point, 2 runs (14 atoms): 16 s (120 k-points, light settings) and 20 s (36 k-points, spin-polarised) on 4 vCPUs (AMD EPYC).", "r²SCAN single point, 3 runs (14 atoms): from 9 s (120 k-points, spin-polarised, light settings) to 13 s (324 k-points) on 16 vCPUs (AMD EPYC), summing to 33 s.", "r²SCAN relaxation, 2 runs (14 atoms): 23 s (144 k-points, 7 steps) and 30 s (324 k-points, 4 steps) on 16 vCPUs (AMD EPYC).", "r²SCAN single point with band energies (14 atoms, 192 k-points, bands at 252 k-points): 20 s on 16 vCPUs (AMD EPYC).", "Together these used 32 vCPU-minutes."]}}